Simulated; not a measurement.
{"formula": "ScCoRhGa", "space_group": "F-43m", "property": "magnetic ground state among collinear orders", "method": {"name": "r²SCAN", "program": "dft", "known_error": "On metals of V to Ni other than oxides and halides in our tests, it told rightly whether a magnet has a net moment or is an antiferromagnet in 82 of 96, made strong magnets' net moments 14% too large on average, and gave moments to 13 of 22 that have no magnetic order. Its competing phases and elements may have used any of our builds. Put on one zero, their energies agreed within 0.13 meV per atom in nine of ten, but about one magnetic run in fifty ended in another state."}, "notes": ["The moments are spins alone, and a site's is that within a sphere whose radius is about 0.4 of its atom's shortest bond.", "r²SCAN puts the magnetic metals Cr, Fe and Co too low in energy beside many of their compounds, so one that has been made can seem unstable, most of all where that element is among its competing phases.", "Plain r²SCAN's moments in the antiferromagnetic metals that we tested were about right where the measured ones are large, but 1 to 2 μB too high where those are about 2 μB or less. Plain r²SCAN also gives moments, small or large, to many metals that have no magnetic order."], "caution": "Some of these results are doubtful; see the notes after them.", "values": {"magnetic_order": "antiferromagnetic", "kind_of_order_is_decided_in_this_method": true, "net_moment_μB_per_formula_unit": 0.0, "site_moments_μB": {"Co": [1.01, -1.01]}, "list_of_orders": [{"order": "the ground state's order (spins opposed in 2/3 of the Co–Co pairs at 4.29 Å and 1/3 at 6.07 Å)", "energy_meV_per_magnetic_atom": -34}, {"order": "spins opposed in 2/3 of the Co–Co pairs at 4.29 Å and none at 6.07 Å", "energy_meV_per_magnetic_atom": -26}, {"order": "spins opposed in half of the Co–Co pairs at 4.29 Å and all at 6.07 Å", "energy_meV_per_magnetic_atom": -14.5}, {"order": "parallel spins on Co (0.5 μB on Co)", "energy_meV_per_magnetic_atom": 0}]}, "structure": {"cell": {"a": 6.092}, "sites": [["Sc", "4a", 0, 0, 0], ["Co", "4c", 0.25, 0.25, 0.25], ["Rh", "4d", 0.75, 0.75, 0.75], ["Ga", "4b", 0.5, 0.5, 0.5]], "relaxed_in": "r²SCAN", "starting_structure": "a calculated one from the Open Quantum Materials Database"}, "ground_state": {"method": "r²SCAN", "program": "dft", "energy_above_hull_meV_per_atom": 47}, "notes_on_the_results": {"notes": ["By their coarse meshes of k-points, the list's energies can be several meV off.", "Spins are opposed in 2/3 of the Co–Co pairs at 4.31 Å and in 1/3 at 6.09 Å.", "This is the lowest state found from six collinear starts. The list's distances and energies, per Co, are from rougher runs with fewer k-points, on the structure relaxed from parallel spins. With the two compared states relaxed and with the full k-points, this state lies 36 meV per Co below the state whose large Co spins are parallel. The list leaves out the state without moments, which lies at +0.2.", "In its magnetic order, a distortion strains the crystal by up to 0.4%, which is averaged out in the structure that is given."]}}